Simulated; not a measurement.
{"formula": "Cd2SeS", "space_group": "P3m1", "property": "lattice thermal conductivity", "of": {"temperature_K": 300}, "method": {"name": "the phonons' Boltzmann equation with three-phonon, four-phonon and isotope scattering, and wave-like tunnelling between branches, on forces from r²SCAN+rVV10", "program": "The DFT code, phono3py 4.13 and FourPhonon 1.3, with our own scripts for the force constants", "known_error": "In our test of r²SCAN near 300 K on 44 crystals that are bonded in three dimensions, it lay typically 13% above single crystals' measured values and 50% above polycrystals', and one in ten was off by a factor of 2."}, "notes": ["Se and S are ordered here on sites with like surroundings, over which a real sample may mix them at random. The conductivity is the ordered model's. Scattering by disorder is left out, so the disordered alloy's may be several times lower, above all where it mixes unlike masses.", "The conductivity is a mean over directions, for the perfect lattice as it is at 0 K, whether or not that survives to this temperature.", "The force constants were fitted to the forces in 150 randomly displaced supercells, with Born charges found by perturbation theory with r²SCAN.", "The strongest bonds set the cubic forces' share, which says little of a loosely held atom.", "The carriers' medians are weighted by the heat that each mode carries, and that of the free path needn't be the product of the other two. These medians follow whichever modes still carry the heat, so more scattering can raise them.", "Branches are counted from the lowest at each wavevector.", "The phonons' mesh has 3,971 wavevectors, and a listed mode's share of the heat is that of all its equivalent wavevectors together. The modes nearest Γ also stand for the longer waves that the mesh misses, so their shares, and those of the lowest frequencies, depend on the mesh. The four-phonon rates are sampled at random, so the lifetime and share of a mode that is scattered mostly that way can be far off.", "Tunnelling between branches is in the conductivity, and is left out of the shares of the heat and of the medians.", "The grains' walls are taken to scatter every phonon. The values by axis within one grain have the bulk crystal's tunnelling.", "An element's sites are numbered in the order in which the structure lists them.", "Wavevectors q are in the reciprocal axes of the conventional cell.", "The remaining notes are on the crystal's structure and ground state.", "The gap in r²SCAN+rVV10 is typically 20 to 30% too narrow, by our tests."], "values": {"conductivity_W_per_m_K": 6.4, "conductivity_by_axis_W_per_m_K": {"a": 6.5, "b": 6.5, "c": 6.1}, "isotopically_pure_conductivity_W_per_m_K": 6.5, "conductivity_in_100_nm_grains_W_per_m_K": 3.3, "conductivity_by_axis_within_one_100_nm_grain_W_per_m_K": {"a": 3.4, "b": 3.4, "c": 2.9}, "frequency_below_which_heat_is_carried_in_100_nm_grains_cm-1": {"50%": 41, "90%": 103}, "percent_of_heat_by_the_lowest_three_branches_in_100_nm_grains": 64, "lattice_thermal_diffusivity_mm2_per_s": 4.3, "isochoric_heat_capacity_MJ_per_m3_K": 1.47, "heat_carriers": {"median_free_path_nm": 100, "median_speed_km_per_s": 1.6, "median_lifetime_ps": 64, "percent_of_heat_capacity_that_carries_half_the_heat": 1.2}, "frequency_below_which_heat_is_carried_cm-1": {"50%": 29, "90%": 65}, "percent_of_heat_by_frequency_cm-1": {"0 to 20": 27, "20 to 40": 42, "40 to 60": 19, "60 to 80": 4, "80 to 100": 2, "100 to 120": 4, "over 120": 2}, "percent_of_heat_by_branch": {"1": 25, "2": 31, "3": 22, "4": 7, "5": 13, "6": 1, "7 to 12": 1}, "modes_that_carry_the_most_heat": [{"branch": 3, "at": "q = (1/19, 0, 0)", "equivalent_wavevectors": 6, "frequency_cm-1": 19, "speed_km_per_s": 3.8, "lifetime_ps": 200, "percent_of_heat": 5.1}, {"branch": 3, "at": "q = (0, 1/19, 1/11)", "equivalent_wavevectors": 6, "frequency_cm-1": 25, "speed_km_per_s": 3.8, "lifetime_ps": 180, "percent_of_heat": 3.7}, {"branch": 3, "at": "q = (1/19, 0, 1/11)", "equivalent_wavevectors": 6, "frequency_cm-1": 24, "speed_km_per_s": 3.7, "lifetime_ps": 160, "percent_of_heat": 3.2}, {"branch": 3, "at": "q = (0, 0, 1/11)", "equivalent_wavevectors": 2, "frequency_cm-1": 19, "speed_km_per_s": 4.2, "lifetime_ps": 260, "percent_of_heat": 2.6}, {"branch": 2, "at": "q = (1/19, 0, 0)", "equivalent_wavevectors": 6, "frequency_cm-1": 8, "speed_km_per_s": 1.7, "lifetime_ps": 470, "percent_of_heat": 2.3}, {"branch": 1, "at": "q = (1/19, 0, 0)", "equivalent_wavevectors": 6, "frequency_cm-1": 8, "speed_km_per_s": 1.6, "lifetime_ps": 470, "percent_of_heat": 1.9}, {"branch": 2, "at": "q = (1/19, 0, 1/11)", "equivalent_wavevectors": 6, "frequency_cm-1": 12, "speed_km_per_s": 2.2, "lifetime_ps": 200, "percent_of_heat": 1.5}, {"branch": 1, "at": "q = (1/19, 0, 1/11)", "equivalent_wavevectors": 6, "frequency_cm-1": 11, "speed_km_per_s": 1.6, "lifetime_ps": 310, "percent_of_heat": 1.1}], "heat_capacity_weighted_anharmonic_linewidth_percent_of_frequency": 1.9, "cubic_forces_at_classical_thermal_displacements_percent_of_harmonic": 24, "four_phonon_percent_of_heat_carrying_phonons_scattering": 41, "tunnelling_percent_of_conductivity": 1}, "structure": {"cell": {"a": 4.227, "c": 6.896}, "sites": [["Cd", "1a", 0, 0, 0], ["Cd", "1b", "1/3", "2/3", 0.4787], ["Se", "1a", 0, 0, 0.6162], ["S", "1b", "1/3", "2/3", 0.111]], "relaxed_in": "r²SCAN+rVV10", "starting_structure": "a calculated one from the Materials Project"}, "ground_state": {"method": "r²SCAN+rVV10", "program": "dft", "energy_above_hull_meV_per_atom": 7, "magnetic_order": "none"}, "notes_on_the_results": {"notes": ["The conductivity would be 104% higher without four-phonon scattering, and 2% lower in the relaxation-time approximation. The rise without four-phonon scattering is more than those collisions' share suggests, partly since it rests on modes with little other scattering, which are sampled coarsely.", "Our own correction for the longest sound waves, which phono3py's mesh samples poorly, gives 10% of the conductivity.", "By the fitted force constants, the lowest optical mode at Γ is 35 cm⁻¹, moving the atoms mostly perpendicular to c, with 75% of its kinetic energy on Cd (47% on Cd1 and 28% on Cd2) and 15% on Se; and the lowest mode of the waves that double the cell, at A, is 27 cm⁻¹, moving the atoms mostly perpendicular to c, with 64% of its kinetic energy on Cd (55% on Cd2) and 34% on Se. Under 40 cm⁻¹ the fit can be off by tens of cm⁻¹, and can hide a weak instability.", "A separate calculation of its harmonic spectrum, by frozen waves, found no imaginary mode at its own wavevectors."]}, "run_times": {"this_property": ["Drawing of randomly displaced supercells: 1 s on 4 vCPUs (AMD EPYC).", "r²SCAN+rVV10 single point, 64 runs: from 9 s (28 atoms, 12 k-points) to 43 s (32 atoms, 36 k-points) on 16 vCPUs (AMD EPYC), summing to 16 min.", "r²SCAN+rVV10 single point, 90 runs: from 7 s (16 atoms, 2×2×2 k-mesh) to 49 s (24 atoms, 12 k-points) on 4 vCPUs (AMD EPYC), summing to 32 min.", "r²SCAN DFPT permittivity and Born charges with their ground state (4 atoms, 243 k-points, further k-points of its own for the field's response): 76 s on 4 vCPUs (AMD EPYC).", "phono3py and FourPhonon, phonon Boltzmann transport with three-phonon scattering and randomly sampled four-phonon processes, after a fit of force constants to given forces (4 atoms, 3,971 three-phonon q-points): 5.4 min on 16 vCPUs (AMD EPYC).", "Together these used 7.8 vCPU-hours."]}}